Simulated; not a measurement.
{"title": "A matched pair for the selective deposition of HfO₂: HfCl₄, with SiMe₂(NMe₂)₂ as the inhibitor, on oxidised TiN and on SiO₂", "precursor": "HfCl₄ [hafnium tetrachloride]", "inhibitor": "SiMe₂(NMe₂)₂ [bis(dimethylamino)dimethylsilane]", "co-reactant": "H₂O [water]", "series": ["Selective deposition: HfCl₄ [hafnium tetrachloride], after SiMe₂(NMe₂)₂ [bis(dimethylamino)dimethylsilane], on two surfaces. The first is each member in turn, and the second is amorphous SiO₂ with 4.1 OH per nm²", "Selective deposition: HfCl₄ [hafnium tetrachloride], after each inhibitor, on two surfaces. The first is TiN(111), with a full layer of O in the places of the next N, and H on one O in three, and the second is amorphous SiO₂ with 4.1 OH per nm²"], "method": "Plane-wave PAW DFT, on periodic slabs. Learned potentials quenched any glass and proposed the poses and paths, and r²SCAN+rVV10 refined the lowest, so it gives the structures, bond lengths and charges. The other functionals' energies are single points on those structures, with hybrids only where the slab has a gap. A lower pose or path may exist, and only a few sorts of first reaction were searched. On a layer those were up to three sorts at what is left of the surface, and one attack on the inhibitor.", "known_errors": "Such calculations failed our test of whether they predict a measured selectivity. A kinetic rule, which we fixed beforehand, turned their energies into a call of growth on one surface, on the other, or with no selectivity. It was right for 22 of 50 published cases (44%), where always saying “no selectivity” is right for 25. Of the 25 selective cases it got 6 and had 3 backwards, and it called 9 of the other 25 selective. Where all the functionals agreed it was right for 19 of 38. On 24 further cases it got 11, as does that same guess. This tests the slabs, the energies and that rule together, and says nothing of any one energy's accuracy. The simpler comparisons of rates that are given here weren't tested themselves, and neither they nor the methods' agreement should be read as a forecast of whether or where a film grows. Each surface is one small, ideal patch, which is taken to stay as it is. A rate is that of the most reactive site that was found, however scarce, so a face with few such sites can seem as reactive as one with many. Steps, grain boundaries, dirt, later reactions, the precursor's decomposition in the gas and the growth of nuclei are left out, so a ratio of first steps' rates isn't a film's selectivity. This method's transition states missed our check against measurements: r²SCAN+rVV10 put 18 of 19, mostly of small molecules on silicon and metals, lower against the gas than experiments do, and was off by 0.38 eV on average (76% of their mean size, or 3.7 decades in a rate at 250 °C), and rev-vdW-DF2 by 0.30 eV (59%). A second check judged r²SCAN+rVV10's mean errors by pass marks that we fixed beforehand. Its measurements are mostly of small molecules, and its desorptions mostly of weakly bound ones, near 200 K. The 55 free-energy barriers to desorption from metals were 22% off, mostly too high, which passes, but is no better than guessing one value for all (rev-vdW-DF2 was 30% off, mostly too low, and misses). Without Au and Ag r²SCAN+rVV10's error is 32%, which would miss. The 31 on bare oxides and graphite were 18% off, which passes (rev-vdW-DF2 was 29% off, and misses). The 20 prefactors of desorption were 1.5 decades off, mostly too high, which only just passes, but is no better than guessing one value for all. The 16 free-energy barriers to a first reaction on metals were 26% off, mostly too low, which misses (rev-vdW-DF2 was 26% off, mostly too low, and misses). The 14 free-energy barriers to a layer's decomposition on metals were 51% off, mostly too high, which misses, and is no better than guessing one value for all (rev-vdW-DF2 was 50% off, and misses). The worst was four times too high, in a perfect layer that left its fragments no free site, and 3 more layers gave no value. The 10 chances that a precursor reacts at a collision were 4.2 decades off, too high in 8, which misses, and is no better than guessing one value for all (rev-vdW-DF2 was 4.0 decades off, too high in 8, and misses). About half of those references are our estimates from the dose that saturates a face, whereas the calculation is for its best site. The 12 chances that H₂ or CH₄ reacts at a collision with a metal were 1.6 decades off, too high in 12, which passes (rev-vdW-DF2 was 1.0 decades off, too high in 10, and passes). The 43 full layers' densities were 27% off, which misses. On metals the outcome was right for 42 of 43 molecules that react on heating, and 18 of 27 that leave whole, which misses. Another 5 of its slowest cases hadn't ended. No rate was checked for a precursor of Mo, Ru or Hf, on a native oxide, or for any precursor on a layer. Our oxidised TiN ends in a closed, ordered layer, in which each O is bonded to three Ti, with no terminal OH or open Ti. In r²SCAN+rVV10 at 250 °C, eight inhibitors reacted 3 to 26 decades more slowly on it than on our amorphous TiO₂, so a real, disordered oxide on TiN may be far more reactive. The SiO₂ slab isn't in its lowest form. The values here count from the slab as it was prepared, unless they say otherwise.", "definitions": "Energies are electronic ones, in eV, with no zero-point term. A binding energy, a top and a reaction energy count from the surface and the molecule apart, and are negative where they lie lower. A reaction's top is its highest saddle, or what stands in for one, and its products may lie higher still. Its barrier is that top above the whole molecule's bound state, as it's given. No barrier was searched between that state and the gas or a path's start, so the desorption barrier is taken as the binding's size. A reaction's values are those of the site where its path was followed, and its product may lie lower at another. A table of the fastest reaction's rates takes each method's own fastest at each temperature. But on a layer each reaction's way in from the gas was followed too, and gives the top where it's the harder step. A layer's loss counts from the intact layer, with any co-reactant apart. It's that of one of the better-held molecules, so a weaker one may go sooner, and the last ones later. A method that has no value for it is given r²SCAN+rVV10's in the fates. Those and the uptakes are a freshly dosed layer's, before any co-reactant. A star marks what is bound to the surface, and ·H a molecule or ligand that has taken up a hydrogen.", "rates": {"about": "Rates are by transition-state theory, from each named method's energies on r²SCAN+rVV10's structures, with a value for each temperature. The spread is the range of the methods' logarithms. rev-vdW-DF2 and optB88-vdW are close kin, so their agreement shows little. Gases are ideal, with their translation, rigid rotation, symmetry number and spin. Calculated vibrations are r²SCAN+rVV10's harmonic ones, of the whole molecule and of the surface's light atoms that it engages. A small imaginary one counts as real, and any under 50 cm⁻¹ is raised to that. Vibrations from the clean face are r²SCAN+rVV10's harmonic ones for the same sort of state without the inhibitor, so they leave out any entropy that crowding takes. Estimated vibrations come from a rule of ours, which turns a gas's rigid motions into soft vibrations and is fitted to calculated ones, so their prefactors are only typical ones. On 919 calculated states, most of them outside that fit, it misses the free energy's thermal part by 12% on average (about 13-fold in a rate at 280 °C), and by far more with bulky ligands, so it's shifted to match a like calculated state where there is one. Every site is taken to cover 0.2 nm², to match the calculated one, to ignore its neighbours and to trap each molecule that strikes it while it's empty. Desorption follows from that by detailed balance. “At once” marks a constant over kT/h, about 10¹³ s⁻¹, where this theory fails and no spread is given. A reaction's rate is how fast an unreacted site is converted for good, if that were its only reaction. A product can fall back until its by-product leaves, or until a further step uses it up, which is assumed to take a second. Only the time that a site spends unreacted is counted, so a rate can exceed that step's. A reaction with no barrier, whose product lies below the bound molecule, is taken straight from the gas, with no wait as that molecule, so its rate is an upper limit. A layer's group that leaves as a molecule counts as lost only once it's in the gas. The rate includes the wait for a molecule, so it can't exceed the collisions, and methods that all reach that limit may still differ on the barrier. Tunnelling, other conformers and a weakly bound molecule's free gliding are left out, so the spread isn't the whole error. These are single steps on an ideal face, and not rates of growth.", "celsius": [150, 250, 350], "pressures_Pa": {"precursor": 10, "inhibitor": 100, "co-reactant": 100}}, "surfaces": {"oxidised TiN": {"is": "TiN(111), with a full layer of O in the places of the next N, and H on one O in three", "note": "The full, ordered layer is an idealised ending.", "work_function_eV": {"r²SCAN+rVV10": 3.53}}, "SiO₂": {"is": "amorphous SiO₂ with 4.1 OH per nm²", "note": "This is one patch of 1.5 nm² of one glass, whose sites differ from each other and from other patches'. It has strained small rings, and hollows about 5 Å deep.", "slab's_band_edges_from_the_vacuum_eV": {"r²SCAN+rVV10": {"highest_filled": -8.15, "lowest_empty": -1.93}, "HSE06-D3(BJ)": {"highest_filled": -9.09, "lowest_empty": -1.75}}}}, "precursor_on_the_clean_surfaces": {"oxidised TiN": {"cell": "0.93 nm², 112 atoms before the gas, 3×3 k-points and 540 eV", "doubts": ["Some of these results are doubtful; see the notes after them."], "whole_molecule": {"held_by": "1 bond between its Hf and the face's O and 3 hydrogen bonds between its Cl and the face's H", "shortest_distances_Å": {"its Hf to the face's O": 2.01, "its Cl to the face's H": 1.93}, "its_most_stretched_bond": "Hf–Cl, by 6%", "bader_charge_of_the_bound_molecule_e": -0.05, "binding_energy_eV": {"r²SCAN+rVV10": -1.36, "rev-vdW-DF2": -1.13, "optB88-vdW": -1.34, "spread": "0.23 eV (17%)"}, "vibrations": "calculated", "desorption": {"log10_prefactor_per_second_at_250_C": 18.1, "log10_rate_constant_per_second": {"r²SCAN+rVV10": [2.4, 5.4, 7.4], "rev-vdW-DF2": [5.1, 7.6, 9.2], "optB88-vdW": [2.7, 5.6, 7.6], "spread": [2.7, 2.2, 1.8]}}}, "fastest_reaction_by_r²SCAN+rVV10_at_250_C": {"equation": "O–H* + HfCl₄ → O–HfCl₃* + HCl", "doubts": ["Some of these results are doubtful; see the notes after them."], "sort": "exchange of its Cl with the face's O–H", "lengths_at_its_top_Å": {"O–H, parting": 1.54, "H–Cl, forming": 1.36, "Hf–O, forming": 2.19}, "reaction_energy_with_the_by_product_in_the_gas_eV": {"r²SCAN+rVV10": -1.3, "rev-vdW-DF2": -1.12, "optB88-vdW": -1.27, "spread": "0.18 eV (14%)"}, "desorption_barrier_of_the_by_product_eV": {"r²SCAN+rVV10": 0.26, "rev-vdW-DF2": 0.24, "optB88-vdW": 0.3, "spread": "0.06 eV (23%)"}, "vibrations": "calculated", "log10_prefactor_per_second_at_250_C": 13.4, "notes_on_the_results": {"doubts": ["An approximate top stands in for its transition state, so its rate is rough.", "Its saddle is DFT's version of a proposed path's top, and wasn't joined to the reactants and the product, so a higher one may lie on the way."]}}, "notes_on_the_results": {"doubts": ["One of the face's protons moved to, or well towards, another atom under the bound molecule. The binding includes that, and no barrier to it was searched for."]}}, "SiO₂": {"cell": "1.45 nm², 101 atoms before the gas, 1×1 k-points and 540 eV", "whole_molecule": {"held_by": "2 bonds between its Hf and the face's O and 2 hydrogen bonds between its Cl and the face's H", "shortest_distances_Å": {"its Hf to the face's O": 2.32, "its Cl to the face's H": 2.36}, "its_most_stretched_bond": "Hf–Cl, by 6%", "bader_charge_of_the_bound_molecule_e": -0.04, "binding_energy_eV": {"r²SCAN+rVV10": -1.32, "rev-vdW-DF2": -1.03, "optB88-vdW": -1.28, "HSE06-D3(BJ)": -1.36, "ωB97M-V": -1.44, "spread": "0.41 eV (31%)"}, "vibrations": "calculated", "desorption": {"log10_prefactor_per_second_at_250_C": 17.4, "log10_rate_constant_per_second": {"r²SCAN+rVV10": [3.0, 5.7, 7.6], "rev-vdW-DF2": [6.4, 8.5, 9.9], "optB88-vdW": [3.5, 6.2, 8.0], "HSE06-D3(BJ)": [2.5, 5.4, 7.3], "ωB97M-V": [1.6, 4.6, 6.7], "spread": [4.8, 3.9, 3.2]}}}, "fastest_reaction_by_r²SCAN+rVV10_at_250_C": {"equation": "O–H* + HfCl₄ → O–HfCl₃* + HCl", "sort": "exchange of its Cl with the face's O–H", "lengths_at_its_top_Å": {"O–H, parting": 1.39, "H–Cl, forming": 1.43, "Hf–O, forming": 2.1}, "reaction_energy_with_the_by_product_in_the_gas_eV": {"r²SCAN+rVV10": -0.56, "rev-vdW-DF2": -0.43, "optB88-vdW": -0.59, "HSE06-D3(BJ)": -0.66, "ωB97M-V": -0.67, "spread": "0.24 eV (43%)"}, "desorption_barrier_of_the_by_product_eV": {"r²SCAN+rVV10": 0.5, "rev-vdW-DF2": 0.4, "optB88-vdW": 0.49, "HSE06-D3(BJ)": 0.43, "ωB97M-V": 0.49, "spread": "0.10 eV (20%)"}, "vibrations": "calculated", "log10_prefactor_per_second_at_250_C": 12.5}}}, "inhibitor_on_the_clean_surfaces": {"oxidised TiN": {"cell": "0.93 nm², 112 atoms before the gas, 3×3 k-points and 540 eV", "whole_molecule": {"held_by": "1 hydrogen bond between its N and the face's H", "shortest_distances_Å": {"its N to the face's H": 1.51}, "its_most_stretched_bond": "Si–N, by 4%", "bader_charge_of_the_bound_molecule_e": 0.13, "binding_energy_eV": {"r²SCAN+rVV10": -1.2, "rev-vdW-DF2": -1.08, "optB88-vdW": -1.32, "spread": "0.24 eV (20%)"}, "vibrations": "calculated", "desorption": {"log10_prefactor_per_second_at_250_C": 18.8, "log10_rate_constant_per_second": {"r²SCAN+rVV10": [5.3, 7.9, 9.6], "rev-vdW-DF2": [6.7, 9.0, 10.6], "optB88-vdW": [3.8, 6.7, 8.6], "spread": [2.9, 2.3, 2.0]}}}, "fastest_reaction_by_r²SCAN+rVV10_at_250_C": {"equation": "SiMe₂(NMe₂)₂ → SiC₆H₁₈N₂(H)*, with what it took from the face in brackets", "doubts": ["Some of these results are doubtful; see the notes after them."], "sort": "a reaction in which the face's O–H bond parts", "bader_charge_of_the_gas's_atoms_at_its_end_e": 0.29, "reaction_energy_eV": {"r²SCAN+rVV10": -1.24, "rev-vdW-DF2": -1.16, "optB88-vdW": -1.39, "spread": "0.23 eV (19%)"}, "vibrations": "calculated", "notes_on_the_results": {"doubts": ["No barrier was found on the path to its product. By r²SCAN+rVV10 at 250 °C its product mostly falls back, so its rate rests on the assumed further step, and would be higher if that is quicker."]}}, "other_reactions": [{"equation": "O–H* + SiMe₂(NMe₂)₂ → O–SiMe₂(NMe₂)* + HNMe₂", "doubts": ["Some of these results are doubtful; see the notes after them."], "notes_on_the_results": {"doubts": ["Its top is a constrained structure, and no saddle."]}}]}, "SiO₂": {"cell": "1.45 nm², 101 atoms before the gas, 1×1 k-points and 540 eV", "whole_molecule": {"held_by": "2 hydrogen bonds between its N and the face's H", "shortest_distances_Å": {"its N to the face's H": 1.6}, "bader_charge_of_the_bound_molecule_e": 0.17, "binding_energy_eV": {"r²SCAN+rVV10": -1.3, "rev-vdW-DF2": -1.23, "optB88-vdW": -1.45, "HSE06-D3(BJ)": -1.28, "ωB97M-V": -1.21, "spread": "0.24 eV (18%)"}, "vibrations": "calculated", "desorption": {"log10_prefactor_per_second_at_250_C": 20.2, "log10_rate_constant_per_second": {"r²SCAN+rVV10": [5.7, 8.5, 10.3], "rev-vdW-DF2": [6.5, 9.1, 10.9], "optB88-vdW": [3.9, 7.0, 9.1], "HSE06-D3(BJ)": [5.9, 8.6, 10.4], "ωB97M-V": [6.7, 9.3, 11.0], "spread": [2.8, 2.3, 1.9]}}}, "fastest_reaction_by_r²SCAN+rVV10_at_250_C": {"equation": "O–H* + SiMe₂(NMe₂)₂ → O–SiMe₂(NMe₂)* + HNMe₂", "sort": "exchange of its NMe₂ with the face's O–H", "lengths_at_its_top_Å": {"O–H, parting": 1.95, "H–N, forming": 1.02, "Si–O, forming": 2.2}, "desorption_barrier_of_the_by_product_eV": {"r²SCAN+rVV10": 0.41, "rev-vdW-DF2": 0.37, "optB88-vdW": 0.54, "HSE06-D3(BJ)": 0.41, "ωB97M-V": 0.45, "spread": "0.17 eV (41%)"}, "vibrations": "calculated", "log10_prefactor_per_second_at_250_C": 11.3}}}, "inhibitor_layers": {"oxidised TiN": {"form": "a layer of SiC₄H₁₂N from SiMe₂(NMe₂)₂, held by Si–O bonds, in place of some of the face's H (SiMe₂(NMe₂)₂ + H* → SiC₄H₁₂N* + C₂H₇N)", "doubts": ["Some of these results are doubtful; see the notes after them."], "molecules_in_the_cell": 3, "molecules_per_nm2": 1.8, "height_Å": 3.9, "bonds_to_the_face": {"Si–O": {"for_each_molecule": 1.0, "mean_Å": 1.66}}, "hydrogen_bonds": {"its N–H to the face's O": {"for_each_molecule": 0.7, "mean_Å": 1.42}}, "share_of_the_face_hidden_from_above": 0.78, "widest_opening_from_above_Å": 3.2, "widest_opening_with_one_missing_Å": 6.5, "face's_protons_left_in_the_cell": {"O–H": 2}, "energy_of_adding_the_first_eV": {"r²SCAN+rVV10": -1.94, "rev-vdW-DF2": -1.75, "optB88-vdW": -2.06, "spread": "0.31 eV (16%)"}, "notes_on_the_results": {"doubts": ["By r²SCAN+rVV10 this form wouldn't be taken up in 100 s at 100 Pa and then stay for a second, between 100 and 300 °C, so the layer may not form.", "A proton moved as the first molecule relaxed, so that its energy is that of SiC₄H₁₃N, and not quite its equation's."]}}, "SiO₂": {"form": "a layer of SiC₄H₁₂N from SiMe₂(NMe₂)₂, held by Si–O bonds, in place of some of the face's H (SiMe₂(NMe₂)₂ + H* → SiC₄H₁₂N* + C₂H₇N)", "molecules_in_the_cell": 3, "molecules_per_nm2": 2.1, "height_Å": 3.8, "bonds_to_the_face": {"Si–O": {"for_each_molecule": 1.0, "mean_Å": 1.68}}, "share_of_the_face_hidden_from_above": 0.74, "widest_opening_from_above_Å": 4.0, "widest_opening_with_one_missing_Å": 6.1, "face's_protons_left_in_the_cell": {"O–H": 3}, "energy_of_adding_the_first_eV": {"r²SCAN+rVV10": -1.47, "rev-vdW-DF2": -1.4, "optB88-vdW": -1.56, "HSE06-D3(BJ)": -1.49, "ωB97M-V": -1.41, "spread": "0.16 eV (11%)"}, "loss_by_heat": {"equation": "C₄H₁₂NOSi* + H* → C₄H₁₃NOSi", "doubts": ["Some of these results are doubtful; see the notes after them."], "reaction_energy_with_the_by_product_in_the_gas_eV": {"r²SCAN+rVV10": 2.52, "rev-vdW-DF2": 2.26, "optB88-vdW": 2.59, "HSE06-D3(BJ)": 2.54, "ωB97M-V": 2.56, "spread": "0.33 eV (13%)"}, "vibrations": "calculated", "log10_rate_per_molecule_per_second": {"r²SCAN+rVV10": [-11.2, -6.6, -3.4], "rev-vdW-DF2": [-9.2, -4.9, -2.0], "optB88-vdW": [-10.5, -5.7, -2.6], "HSE06-D3(BJ)": [-10.9, -6.3, -3.2], "ωB97M-V": [-10.9, -6.3, -3.2], "spread": [2.0, 1.7, 1.4]}, "notes_on_the_results": {"doubts": ["Another proposed path, which might be lower, came to nothing in DFT.", "A path with a saddle 0.22 eV lower was passed over, for its poorer product or its other stages.", "The layer is crowded, in that its weakest molecule gains 0.5 eV less than a lone one in r²SCAN+rVV10. Any one molecule's loss can relieve that, so a fast loss may only thin the layer."]}}, "loss_by_H₂O": {"equation": "C₄H₁₂NSi* + H₂O → C₄H₁₃NOSi + H*", "doubts": ["Some of these results are doubtful; see the notes after them."], "reaction_energy_with_the_by_product_in_the_gas_eV": {"r²SCAN+rVV10": 0.35, "rev-vdW-DF2": 0.25, "optB88-vdW": 0.52, "HSE06-D3(BJ)": 0.47, "ωB97M-V": 0.52, "spread": "0.27 eV (77%)"}, "vibrations": "calculated", "log10_rate_per_molecule_per_second": {"r²SCAN+rVV10": [-10.5, -8.3, -6.8], "rev-vdW-DF2": [-10.3, -8.2, -6.7], "optB88-vdW": [-10.3, -8.2, -6.7], "HSE06-D3(BJ)": [-11.8, -9.4, -7.7], "ωB97M-V": [-11.7, -9.3, -7.7], "spread": [1.5, 1.2, 1.0]}, "notes_on_the_results": {"doubts": ["The layer is crowded, in that its weakest molecule gains 0.5 eV less than a lone one in r²SCAN+rVV10. Any one molecule's loss can relieve that, so a fast loss may only thin the layer."]}}}}, "precursor_on_a_full_layer": {"oxidised TiN": "It wasn't calculated, since this layer isn't shown to stay at any of these temperatures, by any of the methods.", "SiO₂": {"cell": "1.45 nm², with 152 atoms in the slab and its layer, 1×1 k-points and a cutoff of 540 eV", "whole_molecule": {"held_by": "bonding of its Hf to the face's O, bonding of its Hf to an inhibitor's N and hydrogen bonding of its Cl to the face's H", "shortest_distances_Å": {"its Cl to the face's H": 2.38, "its Hf to an inhibitor's N": 2.51, "its Hf to the face's O": 2.29}, "height_of_its_Hf_above_the_undisturbed_layer's_highest_heavy_atom_Å": -0.4, "bader_charge_of_the_bound_molecule_e": -0.09, "binding_energy_eV": {"r²SCAN+rVV10": -1.1, "rev-vdW-DF2": -0.74, "optB88-vdW": -1.0, "HSE06-D3(BJ)": -1.06, "ωB97M-V": -1.35, "spread": "0.61 eV (55%)"}, "vibrations": "estimated", "desorption": {"log10_prefactor_per_second_at_250_C": 17.4, "log10_rate_constant_per_second": {"r²SCAN+rVV10": [4.7, 7.1, 8.8], "rev-vdW-DF2": [8.9, 10.5, 11.6], "optB88-vdW": [5.8, 8.1, 9.6], "HSE06-D3(BJ)": [5.1, 7.4, 9.0], "ωB97M-V": [1.6, 4.7, 6.7], "spread": [7.3, 5.8, 4.9]}}}}}, "precursor_on_a_layer_with_one_molecule_missing": {"oxidised TiN": "It wasn't calculated, since this layer isn't shown to stay at any of these temperatures, by any of the methods.", "SiO₂": {"cell": "1.45 nm², with 135 atoms in the slab and its layer, 1×1 k-points and a cutoff of 540 eV", "whole_molecule": {"held_by": "bonding of its Hf to the face's O, bonding of its Hf to an inhibitor's N and hydrogen bonding of its Cl to the face's H", "shortest_distances_Å": {"its Cl to the face's H": 2.46, "its Hf to an inhibitor's N": 2.49, "its Hf to the face's O": 2.26}, "height_of_its_Hf_above_the_undisturbed_layer's_highest_heavy_atom_Å": -0.7, "bader_charge_of_the_bound_molecule_e": -0.1, "binding_energy_eV": {"r²SCAN+rVV10": -1.16, "rev-vdW-DF2": -0.82, "optB88-vdW": -1.07, "HSE06-D3(BJ)": -1.2, "ωB97M-V": -1.4, "spread": "0.58 eV (50%)"}, "vibrations": "estimated", "desorption": {"log10_prefactor_per_second_at_250_C": 18.0, "log10_rate_constant_per_second": {"r²SCAN+rVV10": [4.1, 6.8, 8.5], "rev-vdW-DF2": [8.1, 10.0, 11.3], "optB88-vdW": [5.1, 7.6, 9.2], "HSE06-D3(BJ)": [3.6, 6.4, 8.2], "ωB97M-V": [1.2, 4.4, 6.6], "spread": [6.9, 5.6, 4.7]}}}, "fastest_reaction_by_r²SCAN+rVV10_at_250_C": {"equation": "O–H* + HfCl₄ → O–HfCl₃* + HCl", "doubts": ["Some of these results are doubtful; see the notes after them."], "sort": "exchange of its Cl with the face's O–H", "lengths_at_its_top_Å": {"O–H, parting": 2.2, "H–Cl, forming": 1.32, "Hf–O, forming": 2.01}, "reaction_energy_with_the_by_product_in_the_gas_eV": {"r²SCAN+rVV10": -0.53, "rev-vdW-DF2": -0.35, "optB88-vdW": -0.58, "HSE06-D3(BJ)": -0.57, "ωB97M-V": -0.74, "spread": "0.39 eV (74%)"}, "vibrations": "from the clean face and estimated", "log10_prefactor_per_second_at_250_C": 13.1, "notes_on_the_results": {"doubts": ["Its saddle is so flat that the precursor's and the reacting atoms' vibrations show no unstable mode, so it may be only a shoulder.", "In the learned potential its products didn't keep the equation's bonds while they lay together on the surface, so only their energy apart is given.", "The search met a form of the layer that lies 0.30 eV below the one that it was given, and its energies count from that."]}}, "other_reactions": [{"equation": "O–[C₄H₁₂NSi]* + HfCl₄ → O–HfCl₃* + [C₄H₁₂NSi]Cl, where the inhibitor's group is in square brackets", "r²SCAN+rVV10": {"reaction_energy_with_the_by_product_in_the_gas_eV": 0.0}, "notes_on_the_results": {"doubts": ["The search met a form of the layer that lies 0.30 eV below the one that it was given, and its energies count from that."]}}], "notes_on_the_results": {"doubts": ["The search met a form of the layer that lies 0.30 eV below the one that it was given, and its energies count from that."]}}}, "comparison": {"about": "These are calculated steps on ideal slabs, and no forecast of whether or where a film grows, even where the methods agree. A rule that we built on such steps called 22 of 50 published cases of selective deposition rightly (44%), where always saying “no selectivity” gets 25. What follows comes from the same states as the rates above. The precursor's uptake is how often an empty site gains it for at least a second. Where the bound molecule stays that long, every collision is assumed to count, less any that a calculated saddle before that state turns back. Otherwise it's the collisions times the chance of its likeliest reaction that leaves its central atom there. It has a range where a product can fall back or carry that atom off, or where the whole molecule, if it ignored its neighbours, would fill most sites but leaves within a second, as the further step that uses that state up takes a second or no time. Where r²SCAN+rVV10 has a by-product leave within that second, its calculated exit is the further step, and gives no range. By our own criterion the inhibitor stays where a lone molecule takes the layer's form within 100 s at 100 Pa, and then can't return to the gas within a second. A form that loses an H to a metal, or an acidic one to a bare metallic nitride's N or a metal's adsorbed O (whose hop to the metal is assumed), stays instead unless it's over 0.2 eV uphill in free energy, with that H adsorbed or gone as H₂ at 0.1 Pa, and always where we lack the H's energy. The layer is then taken to be complete, unless heat removes one of its molecules, or takes one over the top of a scission on a metal (other than a β hydrogen's), within a second, which may only thin it, and the precursor then has no rate. Nor has it where a form that wouldn't last crosses such a top, or loses one of two fragments other than H, sooner than it returns to the gas. Otherwise, where no form stays the surface is taken to be clean, though a few molecules may still break there, and where only another form does, whose layer wasn't calculated, the precursor has no rate. A layer is full by our own cut-off on what a further molecule gains, and a missing molecule's site is as it was before the inhibitor came. Further bonds, cross-links and reactions of a molecule's leftover ligands are left out, and only a few sorts of loss were searched. A form that has given off a by-product is assumed not to return, though on a hydroxylated oxide it might, by taking a neighbouring OH's proton.", "the_inhibitor's_fate": {"oxidised TiN": {"r²SCAN+rVV10": ["doesn't stay by the paths that were found", "doesn't stay by the paths that were found", "doesn't stay by the paths that were found"], "rev-vdW-DF2": ["doesn't stay by the paths that were found", "doesn't stay by the paths that were found", "doesn't stay by the paths that were found"], "optB88-vdW": ["doesn't stay by the paths that were found", "doesn't stay by the paths that were found", "doesn't stay by the paths that were found"]}, "SiO₂": {"r²SCAN+rVV10": ["stays", "stays", "stays"], "rev-vdW-DF2": ["stays", "stays", "stays"], "optB88-vdW": ["stays", "stays", "stays"], "HSE06-D3(BJ)": ["stays", "stays", "stays"], "ωB97M-V": ["stays", "stays", "stays"]}}, "log10_of_the_precursor's_uptake_on_oxidised TiN_over_that_on_SiO₂": {"without the inhibitor": {"r²SCAN+rVV10": [0.0, 0.0, -0.1], "rev-vdW-DF2": [-0.1, -0.2, -0.2], "optB88-vdW": [0.0, 0.0, -0.1], "spread": [0.1, 0.2, 0.1]}}, "at_250_C": {"the inhibitor": "By r²SCAN+rVV10, on oxidised TiN the inhibitor doesn't stay by the paths that were found, and on SiO₂ it stays. On oxidised TiN the inhibitor would react in about 10^4.4 s, so a longer dose or a slightly lower barrier would leave some of it. On oxidised TiN the inhibitor's own barrier is rough, as its top is no saddle. On oxidised TiN that is the result of our closed, ordered layer of O, and a disordered oxide may well take the inhibitor up. On SiO₂ one more molecule would still lower the free energy, by up to 0.5 eV, so a real layer may be denser, and may block better. On SiO₂ each of its molecules keeps a reactive group on its Si, whose further reactions are left out.", "without the inhibitor": "By r²SCAN+rVV10, on oxidised TiN the precursor is taken up by reacting (O–H* + HfCl₄ → O–HfCl₃* + HCl), at very roughly 10^4 s⁻¹. On oxidised TiN the top is approximate, so the rate is rough. On oxidised TiN part of that reaction's way has no calculated top, so the rate may be too high. On SiO₂ the precursor is taken up by reacting (O–H* + HfCl₄ → O–HfCl₃* + HCl), at about 10^4 s⁻¹. Its calculated uptake is within tenfold on the two by all 3 methods. It's over 1 s⁻¹ on both by all 3 methods."}}, "run_times": {"about": "Measured hours of all the calculations that this pair draws on, most of which other records share. A card is a GPU.", "programs": ["dft", "dft", "PET-MAD-S 1.6.0", "dft-python", "simple-dftd3 1.7"], "r²SCAN+rVV10": {"core_hours": 1160.91}, "rev-vdW-DF2": {"core_hours": 98.3}, "optB88-vdW": {"core_hours": 90.4}, "HSE06-D3(BJ)": {"core_hours": 19.72, "card_hours": 0.17}, "ωB97M-V": {"core_hours": 30.64, "card_hours": 0.32}, "searches, and other runs": {"core_hours": 468.05, "card_hours": 0.17}}}